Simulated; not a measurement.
{"formula": "Y4C2SbS", "space_group": "P-6m2", "property": "plasma frequency and Fermi velocity", "method": {"name": "r²SCAN", "program": "The DFT code and BoltzTraP2 26.3.1", "known_error": "In our tests on 28 metals, its plasma frequencies missed the measured ones by 13% in the median and were mostly too high, most of all in the magnets Fe and FeSn, at 1.7 and 2.6 times the measured."}, "notes": ["BoltzTraP2 interpolated the bands from 4440 irreducible k-points. The sums over the Fermi surface are at 300 K, without spin–orbit coupling. The plasma frequency is Drude's, unscreened. All electrons are taken to have one mean free path λ, which isn't calculated. Correlations that make electrons heavier are left out."], "values": {"plasma_frequency_eV": 3.13, "rms_fermi_velocity_1e5_m_per_s": 7.08, "resistivity_times_mean_free_path_1e-16_ohm_m2": 41.4, "lowest_plasma_frequency_eV": 0.64, "highest_plasma_frequency_eV": 3.81, "resistivity_times_mean_free_path_along_best_axis_1e-16_ohm_m2": 28.7, "resistivity_times_mean_free_path_along_worst_axis_1e-16_ohm_m2": 370}, "structure": {"cell": {"a": 3.7, "c": 13.945}, "sites": [["Y", "2g", 0, 0, 0.3654], ["Y", "2h", "1/3", "2/3", 0.174], ["C", "2i", "2/3", "1/3", 0.268], ["Sb", "1a", 0, 0, 0], ["S", "1d", "1/3", "2/3", 0.5]], "relaxed_in": "r²SCAN", "starting_structure": "a calculated one from the Open Quantum Materials Database"}, "ground_state": {"method": "r²SCAN", "program": "dft", "energy_above_hull_meV_per_atom": 75, "magnetic_order": "none"}, "notes_on_the_results": {"notes": ["The plasma frequency is 3.81 eV in the ab plane and 0.64 along c, with a root mean square of 3.13. On their own k-mesh, these sums have 0.16 states per eV and atom at the Fermi level.", "The resistivity times λ is 28.7 × 10⁻¹⁶ Ω m² in the ab plane and 370 along c, with a harmonic mean of 41.4."]}, "run_times": {"this_property": ["r²SCAN single point with band energies, 2 runs (8 atoms, 363 k-points): 9 s (bands at 63 k-points) and 20 s (bands at 108 k-points) on 4 vCPUs (AMD EPYC).", "r²SCAN single point with band energies, 10 runs (8 atoms, 363 k-points): from 10 s (bands at 320 k-points) to 37 s (bands at 2,220 k-points) on 16 vCPUs (AMD EPYC), summing to 2.7 min.", "BoltzTraP2, band interpolation and Boltzmann transport, 5 runs (8 atoms, 4 bands): from 4 s (63 irreducible k-points) to 27 s (1,575 irreducible k-points) on 4 vCPUs (AMD EPYC), summing to 49 s.", "BoltzTraP2, band interpolation and Boltzmann transport (8 atoms, 4 bands, 4,440 irreducible k-points): 2.9 min on 32 vCPUs (AMD EPYC).", "Together these used 2.4 vCPU-hours."]}}